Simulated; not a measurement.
{"formula": "Li2NiCl4", "space_group": "Cmmm", "property": "effective masses", "method": {"name": "r²SCAN+U without spin–orbit coupling or phonons, as the bare bands' conductivity masses, averaged over each edge's carriers at 300 K", "program": "The DFT code and BoltzTraP2 26.3.1"}, "notes": ["A carrier's mass is the harmonic mean over directions.", "The distance to the next band is the least at one k-point, among the states within 0.1 eV of the edge.", "The moments are held in their order, which a real crystal may have lost at 300 K. Another order, even of nearly the same energy, can halve or double a heavy mass.", "Values are capped at 50 mₑ. A heavier mass is only rough, and the interpolation's noise can make it far too light.", "These masses can depend strongly on the U, and with the same U two codes differed by a quarter in one of our tests. Real carriers in such a crystal may hop as small polarons, which are left out.", "The remaining notes are on the crystal's structure and ground state.", "In our tests on five chlorides and bromides, the gap in r²SCAN with a U was up to 1.5 eV too narrow.", "r²SCAN+U can choose the wrong magnetic order, or give one to a crystal that really has none."], "caution": "Some of these results are doubtful; see the notes after them.", "structure": {"cell": {"a": 7.243, "b": 10.202, "c": 3.545}, "sites": [["Li", "4e", 0.25, 0.25, 0], ["Ni", "2c", 0.5, 0, 0.5], ["Cl", "4g", 0.2709, 0, 0], ["Cl", "4j", 0, 0.263, 0.5]], "relaxed_in": "r²SCAN+U (U = 2.4 eV on Ni)", "starting_structure": "a calculated one, made by putting other elements into a structure from the Materials Project or the Crystallography Open Database and relaxing it with the learned potential PET-OMat"}, "values": {"electron_mass_mₑ": 4.4, "electron_masses_by_direction_mₑ": {"along c": 1.9, "along a": 5.8, "along b": "over 50"}, "electron_density_of_states_mass_mₑ": 8.1, "effective_density_of_conduction_states_at_300_K_per_cm3": 5.7e+20, "distance_to_the_next_conduction_band_of_its_spin_eV": 0.05, "hole_mass_mₑ": 1.9, "hole_masses_by_direction_mₑ": {"along c": 0.65, "along a": 16, "along b": "over 50"}, "hole_density_of_states_mass_mₑ": 6.8, "effective_density_of_valence_states_at_300_K_per_cm3": 4.4e+20, "distance_to_the_next_valence_band_of_its_spin_eV": 0.03}, "ground_state": {"method": "r²SCAN+U", "program": "dft", "energy_above_hull_meV_per_atom": 0, "magnetic_order": "antiferromagnetic"}, "notes_on_the_results": {"notes": ["Electrons: 1.95 mₑ along c, 5.76 along a and 1100 along b, with a harmonic mean of 4.36. Their density-of-states mass, with all bands and valleys, is 8.06 mₑ. At the edge's own wavevector, the next band of its spin lies 0.19 eV higher. Among the states within 0.1 eV of the edge, that vertical distance falls to about 0.05 eV.", "Holes: 0.65 mₑ along c, 16.0 along a and 140 along b, with a harmonic mean of 1.86. Their density-of-states mass, with all bands and valleys, is 6.75 mₑ. At the edge's own wavevector, the next band of its spin lies 0.11 eV lower. Among the states within 0.1 eV of the edge, that vertical distance falls to about 0.03 eV.", "The magnetic cell is twice as large as the crystal's primitive cell. That folds the bands, so the next band can be the same one, brought from another wavevector."], "on_the_method": {"known_error": "We have no test on magnets or on bands as narrow as its electrons', whose masses depend strongly on the functional and the U, and whose real carriers often hop as small polarons."}}, "run_times": {"this_property": ["r²SCAN+U single point with band energies, 7 runs (14 atoms, 144 k-points, spin-polarised): from 6 s (bands at 28 k-points) to 33 s (bands at 320 k-points) on 16 vCPUs, summing to 1.9 min.", "BoltzTraP2, band interpolation and Boltzmann transport (14 atoms, 10 bands, 546 irreducible k-points): 16 s on 4 vCPUs (AMD EPYC).", "Together these used 31 vCPU-minutes."]}}